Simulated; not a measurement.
{"formula": "SrNiIn2", "space_group": "Cmcm", "property": "Bader charges", "method": {"name": "r²SCAN, with Bader's analysis of the density", "program": "our DFT code", "known_error": "In our tests on over 100 crystals, our DFT code's and VASP's mean charges of an element differed by 0.01 e in the median, and by about 0.3 e at most, in perchlorates, where our DFT code's match a calculation with all the electrons."}, "notes": ["Sites are numbered by element in the order of the structure's list, and are given only where an element's atoms differ by 0.05 e or more.", "A Bader charge is not an oxidation state: in a salt it's usually smaller, and in an alloy it also counts how the atoms share the space.", "Our own script averages the atoms' charges, and gives any maximum of the density on a bond between two like atoms of a non-metal or metalloid to those atoms.", "Electrons between the atoms, as in an electride, count as an atom's unless the density has a maximum there."], "caution": "The crystal's structure or ground state is in some doubt; see the notes after the results.", "values": {"mean_charges_e": {"Sr": 1.37, "Ni": -0.7, "In": -0.34}, "charges_of_unlike_sites_e": {"In1": -0.63, "In2": -0.04}, "mean_basin_volumes_Å3": {"Sr": 20.5, "Ni": 20.0, "In": 29.4}}, "structure": {"cell": {"a": 4.613, "b": 18.326, "c": 4.693}, "sites": [["Sr", "4c", 0, 0.109, 0.25], ["Ni", "4c", 0, 0.315, 0.25], ["In", "4c", 0, 0.4526, 0.25], ["In", "4c", 0, 0.7498, 0.25]], "relaxed_in": "r²SCAN", "starting_structure": "a calculated one from the Alexandria database"}, "ground_state": {"method": "r²SCAN", "program": "our DFT code", "energy_above_hull_meV_per_atom": 86, "magnetic_order": "none"}, "notes_on_the_results": {"notes": ["The remaining notes are on the crystal's structure and ground state.", "Another structure of this formula, one built by analogy with a form of SrPdIn₂, in space group Cmcm too but with its atoms arranged differently, lies 33 meV per atom below the crystal."]}, "run_times": {"this_property": ["Our DFT code, r²SCAN single point with Bader charges (8 atoms, 540 k-points): 55 s on 4 vCPUs (Intel Xeon)."]}}